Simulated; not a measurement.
{"formula": "Lu2FeS4", "space_group": "Fd-3m", "property": "band gap", "method": {"name": "HSE06, without phonons or spin–orbit coupling", "program": "dft", "known_error": "In our tests on 44 magnetic insulators of 3d metals, HSE06 missed the measured gap, mostly an edge of absorption, by 0.7 eV on average, and was usually too wide."}, "notes": ["Whether the gap is direct is judged in the zone of the magnetic cell, which is twice as large as the crystal's primitive cell and folds its bands.", "HSE06 can open a false gap in a magnetic chalcogenide, pnictide or intermetallic compound of V, Cr, Fe, Co or Ni that is really a metal, or make a real gap far too wide: in one of our tests three times the measured one.", "The remaining notes are on the crystal's structure and ground state.", "r²SCAN can choose the wrong magnetic order, or give one to a crystal that really has none."], "caution": "The crystal's structure or ground state is in some doubt; see the notes after the results.", "structure": {"origin_choice": 2, "cell": {"a": 10.797}, "sites": [["Lu", "16c", 0, 0, 0], ["Fe", "8b", 0.375, 0.375, 0.375], ["S", "32e", 0.2474, 0.2474, 0.2474]], "relaxed_in": "r²SCAN", "starting_structure": "a measured one from the Crystallography Open Database"}, "values": {"band_gap_eV": 2.03, "gap_type": "indirect", "least_direct_gap_eV": 2.49}, "ground_state": {"method": "r²SCAN", "program": "dft", "energy_above_hull_meV_per_atom": 49, "band_gap_eV": 0.42, "magnetic_order": "antiferromagnetic"}, "notes_on_the_results": {"notes": ["The remaining notes are on the crystal's structure and ground state.", "In its magnetic order, a distortion strains the crystal by up to 0.6% and shifts atoms by up to 0.02 Å, which is averaged out in the structure that is given."]}, "run_times": {"this_property": ["HSE06 single point with band energies (28 atoms, 18 k-points, bands at 8 k-points, spin-polarised): 76 s on 32 vCPUs (AMD EPYC)."]}}